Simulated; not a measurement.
{"formula": "GdMgNi4", "space_group": "F-43m", "property": "Mössbauer parameters", "of": {"nucleus": "155Gd"}, "method": {"name": "r²SCAN", "program": "dft", "known_error": "In our tests its isomer shifts missed 17 measured ones by 0.02 mm/s on average, of a range of 0.7."}, "notes": ["The parameters are for atoms at rest. Velocities are for the γ ray of 86.5 keV.", "The isomer shift is against a source in SmPd₃, from the density at the nucleus by a straight line that is fitted to the measured shifts of 17 sites. Thirteen of those sites are in closely related silicides, and none is in an oxide.", "The remaining notes are on the crystal's structure and ground state.", "r²SCAN can choose the wrong magnetic order in a metal."], "values": {"sites": {"Gd": {"isomer_shift_mm_per_s": 0.18, "quadrupole_coupling_mm_per_s": 0}}}, "structure": {"cell": {"a": 6.965}, "sites": [["Gd", "4a", 0, 0, 0], ["Mg", "4c", 0.25, 0.25, 0.25], ["Ni", "16e", 0.6235, 0.6235, 0.6235]], "relaxed_in": "r²SCAN", "starting_structure": "a calculated one from the Materials Project"}, "ground_state": {"method": "r²SCAN", "program": "dft", "energy_above_hull_meV_per_atom": 0, "magnetic_order": "ferrimagnetic"}, "notes_on_the_results": {"notes": ["No hyperfine field is given, since in our tests at Eu and Gd its contact part was 3 to 8 times the whole measured field."]}, "run_times": {"this_property": ["r²SCAN single point with electric field gradients (6 atoms, 17×17×17 k-mesh, spin-polarised): 39 s on 16 vCPUs (AMD EPYC).", "r²SCAN single point with electric field gradients (6 atoms, 13×13×13 k-mesh, spin-polarised): 59 s on 4 vCPUs (AMD EPYC).", "Together these used 14 vCPU-minutes."]}}